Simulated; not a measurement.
{"formula": "Cs2PuBr4Cl2", "space_group": "C2/m", "property": "effective masses", "method": {"name": "r²SCAN+rVV10 without spin–orbit coupling or phonons, as the bare bands' conductivity masses, averaged over each edge's carriers at 300 K", "program": "The DFT code and BoltzTraP2 26.3.1"}, "notes": ["A carrier's mass is the harmonic mean over directions.", "The distance to the next band is the least at one k-point, among the states within 0.1 eV of the edge.", "The masses are averaged over magnetic domains.", "The moments are held in their order, which a real crystal may have lost at 300 K. Another order, even of nearly the same energy, can halve or double a heavy mass.", "Values are capped at 50 mₑ. A heavier mass is only rough, and the interpolation's noise can make it far too light.", "In reality an actinide's 5f bands are much changed by spin–orbit coupling and by correlation, which are left out, so the figures for any edge that is made of them are only a rough guide.", "The remaining notes are on the crystal's structure and ground state.", "A partly filled 5f shell has several states in r²SCAN, and a calculation can end in one that is up to 0.1 eV per atom above the lowest, with another gap and another ranking of the magnetic orders.", "r²SCAN puts the filled 5f levels of plutonium too high and the empty ones too low, so the real gap may be much wider than r²SCAN's, as it was by 1.5 to 2 eV in our tests of three dioxides.", "r²SCAN+rVV10 can choose the wrong magnetic order, or give one to a crystal that really has none."], "caution": "Some of these results are doubtful; see the notes after them.", "values": {"electron_mass_mₑ": 39, "electron_masses_by_direction_mₑ": {"along a": 18, "along b": "over 50", "normal to the ab plane": "over 50"}, "electron_density_of_states_mass_mₑ": 15, "effective_density_of_conduction_states_at_300_K_per_cm3": 1.5e+21, "distance_to_the_next_conduction_band_of_its_spin_eV": 0.24, "hole_mass_mₑ": 4.8, "hole_masses_by_direction_mₑ": {"along a": 2.2, "along b": 6.5, "normal to the ab plane": "over 50"}, "hole_density_of_states_mass_mₑ": 7.1, "effective_density_of_valence_states_at_300_K_per_cm3": 4.8e+20, "distance_to_the_next_valence_band_of_its_spin_eV": 0.04}, "structure": {"cell": {"a": 13.209, "b": 7.654, "c": 6.183, "beta": 91.64}, "sites": [["Cs", "4i", 0.3301, 0, 0.7409], ["Pu", "2a", 0, 0, 0], ["Br", "8j", 0.0888, 0.2549, 0.7548], ["Cl", "4i", 0.1653, 0, 0.2357]], "relaxed_in": "r²SCAN+rVV10", "starting_structure": "a calculated one from the Alexandria database"}, "ground_state": {"method": "r²SCAN+rVV10", "program": "dft", "energy_above_hull_meV_per_atom": 6, "magnetic_order": "antiferromagnetic", "kind_of_order_is_decided_in_this_method": false}, "notes_on_the_results": {"notes": ["Electrons: 17.6 mₑ along a, 52 along b and 790 normal to the ab plane, with a harmonic mean of 38.8. Their density-of-states mass, with all bands and valleys, is 15.3 mₑ. At the edge's own wavevector, the next band of its spin lies 0.32 eV higher. Among the states within 0.1 eV of the edge, that vertical distance falls to about 0.24 eV.", "Holes: 2.19 mₑ along a, 6.52 along b and 110 normal to the ab plane, with a harmonic mean of 4.83. Their density-of-states mass, with all bands and valleys, is 7.14 mₑ. At the edge's own wavevector, the next band of its spin lies 0.28 eV lower. Among the states within 0.1 eV of the edge, that vertical distance falls to about 0.04 eV.", "HSE06 puts a band edge in another valley, so the masses may differ from these.", "The gap of these bands, 1.09 eV, is well under HSE06's, 2.30, so their edges may be other states than the real ones, or have other shapes.", "The magnetic cell is twice as large as the crystal's primitive cell. That folds the bands, so the next band can be the same one, brought from another wavevector.", "The remaining notes are on the crystal's structure and ground state.", "The ground state's moments on plutonium are the spins alone, without the orbital moments that spin–orbit coupling brings. The real moments on plutonium, and their order, may be quite different, or they may vanish.", "The magnetic order is undecided, since the lowest states are too close to rank with confidence.", "The gap depends on the order: in r²SCAN+rVV10 and on the same k-points, another state, with a net moment of 4.0 μB per formula unit, has a gap that is 0.07 eV narrower."], "on_the_method": {"known_error": "We have no test on magnets or on bands as narrow as its electrons' and holes', whose masses depend strongly on the functional, and whose real carriers often hop as small polarons."}}, "run_times": {"this_property": ["r²SCAN+rVV10 single point with band energies, 5 runs (18 atoms, 108 k-points, spin-polarised): from 2.8 min (bands at 42 k-points) to 8.7 min (bands at 295 k-points) on 16 vCPUs (Intel Xeon), summing to 29 min.", "BoltzTraP2, band interpolation and Boltzmann transport (18 atoms, 20 bands, 565 irreducible k-points): 7 s on 4 vCPUs (Intel Xeon).", "Together these used 7.6 vCPU-hours."]}}